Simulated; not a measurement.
{"formula": "NiIrAu", "space_group": "P4/nmm", "property": "electric field gradients and quadrupole couplings", "method": {"name": "r²SCAN", "program": "our DFT code", "known_error": "These runs use our DFT code's usual PAW data, as the ground state did."}, "notes": ["The gradients are for atoms at rest. Vzz is the tensor's principal value of largest size. A coupling is the size of eQVzz/h, for the isotope's tabulated quadrupole moment Q (Stone, IAEA, INDC(NDS)-0833, 2021).", "Spin–orbit coupling is left out, which can move the gradients at and beside Ir and Au. In our tests it moved some heavy elements' by next to nothing, and Bi's in Bi₂Se₃ by over half.", "The gradients are those of the magnetic state, whose order, uneven filling of the orbitals or slight distortion can give a site a gradient or an asymmetry that the structure's symmetry forbids. Where it makes a site's atoms differ, the largest is given. An NQR line leaves out the hyperfine field of that order, which would split it.", "The remaining notes are on the crystal's structure and ground state.", "r²SCAN can give a metal moments that are too large, or that the real one lacks, and can choose the wrong order."], "caution": "Some of these results are doubtful; see the notes after them.", "structure": {"origin_choice": 2, "cell": {"a": 2.735, "c": 11.349}, "sites": [["Ni", "2c", 0.25, 0.25, 0.2316], ["Ir", "2c", 0.25, 0.25, 0.9173], ["Au", "2c", 0.25, 0.25, 0.6015]], "relaxed_in": "r²SCAN", "starting_structure": "a calculated one from the Alexandria database"}, "values": {"sites": {"Ni": {"Vzz_1e21_V_per_m2": 0.57, "asymmetry": 0.0, "isotope": "61Ni", "quadrupole_coupling_size_MHz": 2.22, "highest_NQR_line_MHz": 1.11}, "Ir": {"Vzz_1e21_V_per_m2": 0.9, "asymmetry": 0.0, "isotope": "191Ir", "quadrupole_coupling_size_MHz": 17.8, "highest_NQR_line_MHz": 8.9}, "Au": {"Vzz_1e21_V_per_m2": 7.98, "asymmetry": 0.0, "Vzz_axis": "along c", "isotope": "197Au", "quadrupole_coupling_size_MHz": 106, "highest_NQR_line_MHz": 52.8}}}, "ground_state": {"method": "r²SCAN", "program": "our DFT code", "energy_above_hull_meV_per_atom": 68, "magnetic_order": "antiferromagnetic"}, "notes_on_the_results": {"notes": ["By Löwdin's projections in our DFT code, Au's d orbitals hold 9.74 electrons, and dxy + dx²−y² − (dxz + dyz)/2 − dz² is −0.01, with z along the axis of Vzz. These counts move charge from anions to cations, so they compare only between sites with like neighbours, and to about 0.03 electron. A positive imbalance makes Vzz more positive, but uneven p orbitals, which aren't counted, often outweigh it.", "The gradient at Au is less sure than the known error says. Those of linear gold(I) were 11 to 38% too small, and those of square-planar gold(III) up to 1.9 mm/s off, most of all where the measured one is near zero.", "The gradient at Ir is less sure than the known error says.", "The gradient at Ni is less sure than the known error says. In our repeats of gradients over 0.3 × 10²¹ V/m² that passed our other checks, our DFT code's and VASP's sizes differed by over a quarter at 17 of 48 sites of Ni, against 4% of the sites of most other elements.", "At Ni and Ir, a coarser mesh of k-points may change the gradient by up to a quarter, or by 0.04 × 10²¹ V/m² where it is small."]}, "run_times": {"this_property": ["Our DFT code, r²SCAN single point with electric field gradients (12 atoms, 1,156 k-points, spin-polarised): 1.9 min on 16 vCPUs (Intel Xeon).", "Our DFT code, r²SCAN single point with electric field gradients on a coarser k-mesh as a check (12 atoms, 676 k-points, spin-polarised): 75 s on 4 vCPUs (Intel Xeon).", "Our DFT code, r²SCAN single point (12 atoms, 648 k-points, spin-polarised): 54 s on 16 vCPUs (AMD EPYC).", "Together these used 50 vCPU-minutes."]}}